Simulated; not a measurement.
{"formula": "ScZr2Ti2", "space_group": "P4/mbm", "property": "electric field gradients and quadrupole couplings", "method": {"name": "r²SCAN", "program": "dft", "known_error": "In our tests on 74 crystals, 83 quadrupole couplings of various elements lay typically 10% from the measured ones, and within 25% four times in five, though small ones can be far off."}, "notes": ["The gradients are for atoms at rest. Vzz is the tensor's principal value of largest size. A coupling is the size of eQVzz/h, for the isotope's tabulated quadrupole moment Q (Stone, IAEA, INDC(NDS)-0833, 2021)."], "caution": "Some of these results are doubtful; see the notes after them.", "values": {"sites": {"Sc": {"Vzz_1e21_V_per_m2": 2.63, "asymmetry": 0.0, "Vzz_axis": "along c (towards a neighbouring Sc)", "isotope": "45Sc", "quadrupole_coupling_size_MHz": 14.0, "highest_NQR_line_MHz": 3.0}, "Zr": {"Vzz_1e21_V_per_m2": -4.52, "asymmetry": 0.37, "isotope": "91Zr", "quadrupole_coupling_size_MHz": 19.2, "highest_NQR_line_MHz": 5.63}, "Ti": {"Vzz_1e21_V_per_m2": 0.9, "asymmetry": 0.48, "isotope": "49Ti", "quadrupole_coupling_size_MHz": 5.4, "highest_NQR_line_MHz": 1.13}}}, "structure": {"cell": {"a": 7.857, "c": 3.454}, "sites": [["Sc", "2a", 0, 0, 0], ["Zr", "4h", 0.1669, 0.6669, 0.5], ["Ti", "4g", 0.3744, 0.8744, 0]], "relaxed_in": "r²SCAN", "starting_structure": "a calculated one from the Alexandria database"}, "ground_state": {"method": "r²SCAN", "program": "dft", "energy_above_hull_meV_per_atom": 92, "magnetic_order": "none"}, "notes_on_the_results": {"notes": ["At Zr and Ti, a coarser mesh of k-points may change the gradient by up to a quarter, or by 0.04 × 10²¹ V/m² where it is small."]}, "run_times": {"this_property": ["r²SCAN single point with electric field gradients (10 atoms, 1,944 k-points): 17 s on 16 vCPUs (AMD EPYC).", "r²SCAN single point with electric field gradients (10 atoms, 882 k-points): 21 s on 4 vCPUs (AMD EPYC).", "Together these used 5.9 vCPU-minutes."]}}